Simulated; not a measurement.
{"formula": "VCr2Mn", "space_group": "I4/mmm", "property": "orbital make-up of the electronic states", "method": {"name": "r²SCAN, with Löwdin's projections of the states", "program": "our DFT code", "known_error": "In our tests on 61 crystals, our DFT code and VASP agreed within 0.05 eV on a centre and 1 point on a share nine times in ten, but another choice of orbitals often changes a share by 10 to 60% of itself, and typically moves a centre by 0.1 eV, or by 0.3 for an early metal's d and 0.7 for a metal's p."}, "notes": ["Our DFT code projects the states on free atoms' orbitals, made orthogonal by Löwdin's method, and our own script averages over energy, so counts and shares are approximate.", "A shell's centre is the mean energy of the middle 80% of its filled states, over all its element's atoms, and its marks are the means around their 10% and 90% points. Its count includes its share of the bonds, so a formally empty shell has one too.", "Energies are from the Fermi level, and states are counted down to −12 eV, or −17 for V 3d and Cr 3d. A shell may have gaps between its marks, so its centre is a mean and needn't be a level. Weight in a distant band can pull a mark far out, and the centre too.", "Densities of states are of both spins, and are converged to about 5%, except beside narrow peaks and in dips. Those at the Fermi level are averaged over about 0.1 eV, so beside a steep edge they take in its tail.", "The remaining notes are on the crystal's structure and ground state.", "r²SCAN puts the magnetic metals Cr, Fe and Co too low in energy beside many of their compounds, so one that has been made can seem unstable, most of all where that element is among its competing phases.", "r²SCAN can give a metal moments that are too large, or that the real one lacks, and can choose the wrong order.", "r²SCAN's large moments on Cr made several metals' volumes over 5% too large in our tests."], "caution": "Some of these results are doubtful; see the notes after them.", "values": {"filled_shells": {"V 3d": {"electrons_per_atom": 3.9, "centre_eV": -1.62, "lower_mark_eV": -3.5, "upper_mark_eV": -0.5}, "Cr 3d": {"electrons_per_atom": 5.1, "centre_eV": -2.16, "lower_mark_eV": -3.6, "upper_mark_eV": -0.9}, "Mn 3d": {"electrons_per_atom": 5.7, "centre_eV": -2.67, "lower_mark_eV": -3.9, "upper_mark_eV": -1.1}}, "states_at_the_fermi_level_per_eV_per_atom": 0.21, "mean_states_per_eV_per_atom_in_ranges_from_the_fermi_level": {"−1.5 to 0 eV": 1.16, "−0.3 to 0 eV": 0.37, "0 to 0.3 eV": 0.19, "0 to 1.5 eV": 0.73}, "shares_at_the_fermi_level_percent": {"Cr 3d": 24, "V 3d": 19, "Mn 3d": 15, "the rest": 42}, "states_at_the_fermi_level_per_eV_per_atom_of_its_element": {"V 3d": 0.15, "Cr 3d": 0.1, "Mn 3d": 0.13}}, "structure": {"cell": {"a": 4.224, "c": 11.844}, "sites": [["V", "4e", 0, 0, 0.1259], ["Cr", "4c", 0, 0.5, 0], ["Cr", "4e", 0, 0, 0.378], ["Mn", "4d", 0, 0.5, 0.25]], "relaxed_in": "r²SCAN", "starting_structure": "a calculated one from the Alexandria database"}, "ground_state": {"method": "r²SCAN", "program": "our DFT code", "energy_above_hull_meV_per_atom": 23, "magnetic_order": "ferrimagnetic"}, "notes_on_the_results": {"notes": ["Within 1.5 eV of the Fermi level the density of states, per eV and atom and averaged over about 0.1 eV, is highest (1.83) at +1.45 eV. Within 1.5 eV of the Fermi level it is lowest (0.19) at +0.15 eV.", "The rest of the states lies in shells that aren't named, such as most elements' outer s, or in no orbital, as between the atoms. At the Fermi level it is so large that the named shells are a poor description. Most metals' empty p shells aren't projected on, so their neighbours' counts and shares take in part of that weight."]}, "run_times": {"this_property": ["Our DFT code, r²SCAN single point with density of states (8 atoms, 9×9×9 k-mesh, 17×17×17 k-mesh for the density of states, spin-polarised): 68 s on 16 vCPUs (Intel Xeon)."]}}